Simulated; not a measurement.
{"formula": "EuSeO3", "space_group": "Pnma", "property": "effective masses", "method": {"name": "r²SCAN without spin–orbit coupling or phonons, as the bare bands' conductivity masses, averaged over each edge's carriers at 300 K", "program": "The DFT code and BoltzTraP2 26.3.1"}, "notes": ["A carrier's mass is the harmonic mean over directions.", "The distance to the next band is the least at one k-point, among the states within 0.1 eV of the edge.", "A density-of-states mass is that of one band with both spins which would hold as many carriers.", "Spin–orbit coupling on its heavy atoms can change the masses markedly.", "The moments are held in their order, which a real crystal may have lost at 300 K. Another order, even of nearly the same energy, can halve or double a heavy mass.", "Values are capped at 50 mₑ. A heavier mass is only rough, and the interpolation's noise can make it far too light.", "r²SCAN puts europium's filled 4f states too high, so the holes here may be theirs where a real crystal's aren't.", "Coordinates of k are in the reciprocal axes of the conventional cell.", "The remaining notes are on the crystal's structure and ground state.", "r²SCAN can make the volume of a compound of divalent Eu 5% too small.", "r²SCAN puts europium's filled 4f states too high, so the real gap may be much wider than r²SCAN's.", "r²SCAN can choose the wrong magnetic order, or give one to a crystal that really has none."], "caution": "Some of these results are doubtful; see the notes after them.", "values": {"electron_mass_mₑ": 3.3, "electron_masses_by_direction_mₑ": {"along c": 2.5, "along b": 3.1, "along a": 5.1}, "electron_density_of_states_mass_mₑ": 5.4, "effective_density_of_conduction_states_at_300_K_per_cm3": 3.2e+20, "conduction_bottom_at": "near k = (0, 0.19, 0.42)", "distance_to_the_next_conduction_band_of_its_spin_eV": 0.0, "distance_to_the_conduction_bottom_of_the_other_spin_eV": 0.07, "hole_mass_mₑ": 42, "hole_masses_by_direction_mₑ": {"along b": 18, "along a": "over 50", "along c": "over 50"}, "hole_density_of_states_mass_mₑ": 22, "effective_density_of_valence_states_at_300_K_per_cm3": 2.5e+21, "valence_top_at": "near k = (0.32, 0, 0.31)", "distance_to_the_next_valence_band_of_its_spin_eV": 0.0, "distance_to_the_valence_top_of_the_other_spin_eV": "over 3"}, "structure": {"cell": {"a": 12.367, "b": 5.418, "c": 4.441}, "sites": [["Eu", "4c", 0.1492, 0.25, 0.0367], ["Se", "4c", 0.4226, 0.25, 0.0035], ["O", "4c", 0.4438, 0.25, 0.624], ["O", "8d", 0.1665, 0.5097, 0.5404]], "relaxed_in": "r²SCAN", "starting_structure": "a calculated one from the Open Quantum Materials Database"}, "ground_state": {"method": "r²SCAN", "program": "dft", "energy_above_hull_meV_per_atom": 39, "magnetic_order": "ferromagnetic"}, "notes_on_the_results": {"notes": ["Holes, whose edge lies at a point near k = (0.32, 0, 0.31): 18.4 mₑ along b, 100 along a and 120 along c, with a harmonic mean of 41.6. Their density-of-states mass, that of one band with both spins which would hold as many carriers as all their valleys do, is 21.8 mₑ. At the edge's own wavevector, the next band of its spin lies 0.01 eV lower. Among the states within 0.1 eV of the edge, that vertical distance falls to zero. The other spin's edge lies about 4.03 eV lower.", "The gap of these bands, 0.19 eV, is well under HSE06's, 1.78, so their edges may be other states than the real ones, or have other shapes."], "on_the_method": {"known_error": "We have no test on magnets or on bands as narrow as its electrons' and holes', whose masses depend strongly on the functional, and whose real carriers often hop as small polarons."}}, "run_times": {"this_property": ["r²SCAN single point with band energies, 7 runs (20 atoms, 120 k-points, spin-polarised): from 21 s (bands at 46 k-points) to 1.9 min (bands at 320 k-points) on 16 vCPUs, summing to 5.9 min.", "BoltzTraP2, band interpolation and Boltzmann transport (20 atoms, 34 bands, 515 irreducible k-points): 33 s on 4 vCPUs (Intel Xeon).", "Together these used 97 vCPU-minutes."]}}